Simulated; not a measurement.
{"formula": "Ba2Si", "space_group": "Pnma", "property": "orbital make-up of the electronic states", "method": {"name": "r²SCAN, with Löwdin's projections of the states", "program": "our DFT code", "known_error": "In our tests on 61 crystals, our DFT code and VASP agreed within 0.05 eV on a centre and 1 point on a share nine times in ten, but another choice of orbitals often changes a share by 10 to 60% of itself, and typically moves a centre by 0.1 eV, or by 0.3 for an early metal's d and 0.7 for a metal's p."}, "notes": ["Our DFT code projects the states on free atoms' orbitals, made orthogonal by Löwdin's method, and our own script averages over energy, so counts and shares are approximate.", "A shell's centre is the mean energy of the middle 80% of its filled states, over all its element's atoms, and its marks are the means around their 10% and 90% points. Its count includes its share of the bonds, so a formally empty shell has one too.", "Energies are from the valence-band top, and states are counted down to −17 eV. A shell may have gaps between its marks, so its centre is a mean and needn't be a level. Weight in a distant band can pull a mark far out, and the centre too.", "The shares of the highest filled and the lowest empty state are means over any states that are degenerate with them. Those within 0.3 eV can differ, since a flatter band nearby can outweigh that state.", "The rest of the states lies in shells that aren't named, such as most elements' outer s, or in no orbital, as between the atoms. Most metals' empty p shells aren't projected on, so their neighbours' counts and shares take in part of that weight.", "The empty d shell of Ba is projected on for the shares, and not for the counts.", "The d shell of Ba is wide enough to take in part of the neighbours' states, so its weight in the filled states can be too high.", "These states are calculated without spin–orbit coupling, which would split Ba 5p."], "caution": "The crystal's structure or ground state is in some doubt; see the notes after the results.", "values": {"filled_shells": {"Ba 5p": {"electrons_per_atom": 6.0, "centre_eV": -14.03, "lower_mark_eV": -14.5, "upper_mark_eV": -13.6}, "Si 3p": {"electrons_per_atom": 4.3, "centre_eV": -0.9, "lower_mark_eV": -1.8, "upper_mark_eV": -0.4}}, "shares_within_0.3_eV_of_the_valence_band_top_percent": {"Si 3p": 69, "Ba 5d": 23, "the rest": 8}, "shares_within_0.3_eV_of_the_conduction_band_bottom_percent": {"Ba 5d": 81, "Si 3p": 10, "the rest": 9}, "shares_of_the_highest_filled_state_percent": {"Si 3p": 74, "Ba 5d": 22, "the rest": 4}, "shares_of_the_lowest_empty_state_percent": {"Ba 5d": 87, "Si 3p": 2, "the rest": 11}}, "structure": {"cell": {"a": 8.465, "b": 5.411, "c": 10.12}, "sites": [["Ba", "4c", 0.0189, 0.25, 0.1715], ["Ba", "4c", 0.1464, 0.25, 0.5835], ["Si", "4c", 0.2492, 0.25, 0.9003]], "relaxed_in": "r²SCAN", "starting_structure": "a calculated one from the Materials Project"}, "ground_state": {"method": "r²SCAN", "program": "our DFT code", "energy_above_hull_meV_per_atom": 0, "magnetic_order": "none"}, "notes_on_the_results": {"notes": ["The highest energy at which Ba 5p holds most of the states is −13.55 eV, and the next band begins 6.80 eV above that.", "The remaining notes are on the crystal's structure and ground state.", "In r²SCAN, a gap as narrow as this crystal's is often half the real one, or less."]}, "run_times": {"this_property": ["Our DFT code, r²SCAN single point with density of states, 2 runs (12 atoms, 72 k-points, 420-point k-mesh for the density of states): 15 to 32 s each on 16 vCPUs.", "Of these, the runs added for the analysis of the shells used 8.5 vCPU-minutes.", "Of these, the runs added for the analysis of the band edges used 4.0 vCPU-minutes."]}}